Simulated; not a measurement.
{"series": "H, at the dangling bond that H168 leaves in a stack of Si₃N₄ on the polar faces of Al₀.₂₅Ga₀.₇₅N, and in stacks of the same bonding, by the channel's share of Al", "what_changes": "the channel's share of Al", "about": "These values are gathered from the members' own records, and the series may have further members that aren't given here. A pair of members is compared in the methods that have both. The methods disagree on it if two put it in opposite orders, each by more than any stated margin, and it's otherwise too close to tell if one is within that margin. Signs are counted likewise. A percentage is null where the mean size is within the margin. Agreement between methods doesn't show that they're right.", "quantities": [{"quantity": "the binding energy against the free atoms or radicals, in eV, with the Fermi level at mid-gap in the material that each member names", "methods_and_checks": [{"for": ["0%: a dangling bond on Si, backed by three N, with GaN"], "about": "Plane-wave PAW DFT, with waves that fade out about a cutoff of 510 eV and end at 561, the one k-point (¼, ¼, ¼) and 0.01 eV of Gaussian smearing. The meta-GGA r²SCAN and the screened hybrid HSE06 each relaxed all the atoms, at a fixed lattice. The learned potential PET-MAD proposed the forms. Each defect is in its lowest held charge, and a group such as OH is whole unless a note says otherwise. A layer's band edges are calculated apart, in the same functional on a k-mesh, and lined up by the potential at its inner atoms. They are the bulk material's, and lack a thin layer's confinement, though a monolayer's are those of the lone sheet. A crystal's have r²SCAN's shift from spin–orbit coupling, which nothing else has, and a glass's lie in the tails of its bands. Against 10 measured activation energies of H₂'s reaction with dangling bonds and of the H's loss, with zero-point terms, HSE06 was 0.35 eV off on average (16% of their size). That missed our marks, but beat predicting no change between like cases. The others' mean misses were: HISS 0.36 eV (17%), r²SCAN 0.39 eV (18%). At the Si and Ge of a channel, its barriers counted from H₂ in the gas were on average 0.33 eV too low (21%), and its energies to free an H atom 0.48 eV too high (18%). Some of the measured barriers count from H₂ dissolved in the oxide, which could move that first error by 0.1 eV (6%) either way. Those are all in Si, SiGe, SiC or SiO₂, and no other material's, passivant's or step's energy was checked. r²SCAN's anharmonic X–H stretches were on average 2.6% from 12 measured ones, some of them on free surfaces. That failed our check, as it did no better between like cases than predicting no change. Against 10 measured levels of dangling bonds at Si and SiC under SiO₂, HSE06 was 0.58 eV off on average (28% of the gap). That failed our check, as it did no better between like cases than predicting no change. On Si its +1/0 levels were on average 0.31 eV too low (28%), and its 0/−1 levels 0.13 eV too high (12%). On SiC those of a C adatom over a second-layer C, which may not be the measured centre, were 2.01 eV too high (62%). On the hollow site, which was tried afterwards, its +1/0 level was 0.43 eV too low (13%), and its 0/−1 level 0.92 eV too high (28%). Against 46 measured levels of main-group defects in bulk crystals, placed in the middle of such stacks' channels, HSE06 gave a value for 43, and was 0.13 eV off on average (7% of the gap). That missed our marks, but beat predicting no change between like cases. Against 24 measured levels of transition metals placed likewise, HSE06 was 0.18 eV off on average (13% of the gap). That passed our check. Against 9 measured levels in insulators, which are less surely assigned, HSE06 gave a value for 7, and was 0.54 eV off on average (8% of the insulator's calculated gap), mostly too low. That missed our marks, but beat predicting no change between like cases. Against 36 measured valence offsets at insulators, HSE06 was 0.73 eV off on average (36% of their size), mostly too low. That missed our marks, but beat predicting no change between like cases. HSE06's isotropic hyperfine couplings were a median of 22% from 9 measured ones. That missed our marks, but beat predicting no change between like cases. For Si₃N₄ on the polar faces of GaN, the HSE06 barrier for holes from amorphous Si₃N₄ into GaN, at its (0001) face, is 0.10 eV (23%) over the median of 4 laboratories' measurements, which span 1.6 eV. For Si₃N₄ on the polar faces of GaN, the HSE06 barrier for holes from GaN into amorphous Si₃N₄, at its (000-1) face, is 0.51 eV (11% of the latter layer's calculated gap) under the median of 2 laboratories' measurements. At the nitride's K centre (a dangling bond on Si with three N behind it), HSE06 had the neutral's spin on that Si, as measured, at 6 of 6 sites, and the measured negative U at 2 of 6 sites (with no value at 1). The mean of its two levels was 1.22 eV too low (27% of the gap). This is no independent check. "}, {"for": ["25%: a dangling bond on Si, backed by three N, with Al₀.₂₅Ga₀.₇₅N"], "about": "Plane-wave PAW DFT, with waves that fade out about a cutoff of 510 eV and end at 561, the one k-point (¼, ¼, ¼) and 0.01 eV of Gaussian smearing. The meta-GGA r²SCAN and the screened hybrid HSE06 each relaxed all the atoms, at a fixed lattice. The learned potential PET-MAD proposed the forms. Each defect is in its lowest held charge, and a group such as OH is whole unless a note says otherwise. A layer's band edges are calculated apart, in the same functional on a k-mesh, and lined up by the potential at its inner atoms. They are the bulk material's, and lack a thin layer's confinement, though a monolayer's are those of the lone sheet. A crystal's have r²SCAN's shift from spin–orbit coupling, which nothing else has, and a glass's lie in the tails of its bands. Against 10 measured activation energies of H₂'s reaction with dangling bonds and of the H's loss, with zero-point terms, HSE06 was 0.35 eV off on average (16% of their size). That missed our marks, but beat predicting no change between like cases. The others' mean misses were: HISS 0.36 eV (17%), r²SCAN 0.39 eV (18%). At the Si and Ge of a channel, its barriers counted from H₂ in the gas were on average 0.33 eV too low (21%), and its energies to free an H atom 0.48 eV too high (18%). Some of the measured barriers count from H₂ dissolved in the oxide, which could move that first error by 0.1 eV (6%) either way. Those are all in Si, SiGe, SiC or SiO₂, and no other material's, passivant's or step's energy was checked. r²SCAN's anharmonic X–H stretches were on average 2.6% from 12 measured ones, some of them on free surfaces. That failed our check, as it did no better between like cases than predicting no change. Against 10 measured levels of dangling bonds at Si and SiC under SiO₂, HSE06 was 0.58 eV off on average (28% of the gap). That failed our check, as it did no better between like cases than predicting no change. On Si its +1/0 levels were on average 0.31 eV too low (28%), and its 0/−1 levels 0.13 eV too high (12%). On SiC those of a C adatom over a second-layer C, which may not be the measured centre, were 2.01 eV too high (62%). On the hollow site, which was tried afterwards, its +1/0 level was 0.43 eV too low (13%), and its 0/−1 level 0.92 eV too high (28%). Against 46 measured levels of main-group defects in bulk crystals, placed in the middle of such stacks' channels, HSE06 gave a value for 43, and was 0.13 eV off on average (7% of the gap). That missed our marks, but beat predicting no change between like cases. Against 24 measured levels of transition metals placed likewise, HSE06 was 0.18 eV off on average (13% of the gap). That passed our check. Against 9 measured levels in insulators, which are less surely assigned, HSE06 gave a value for 7, and was 0.54 eV off on average (8% of the insulator's calculated gap), mostly too low. That missed our marks, but beat predicting no change between like cases. Against 36 measured valence offsets at insulators, HSE06 was 0.73 eV off on average (36% of their size), mostly too low. That missed our marks, but beat predicting no change between like cases. HSE06's isotropic hyperfine couplings were a median of 22% from 9 measured ones. That missed our marks, but beat predicting no change between like cases. For Si₃N₄ on the polar faces of Al₀.₂₅Ga₀.₇₅N, the HSE06 barrier for holes from Al₀.₂₅Ga₀.₇₅N into amorphous Si₃N₄, at its (0001) face, is 0.83 eV (19% of the latter layer's calculated gap) under one laboratory's measurement. For Si₃N₄ on the polar faces of Al₀.₂₅Ga₀.₇₅N, the HSE06 barrier for electrons from Al₀.₂₅Ga₀.₇₅N into amorphous Si₃N₄, at its (0001) face, is 0.70 eV (94%) over one laboratory's measurement. At the nitride's K centre (a dangling bond on Si with three N behind it), HSE06 had the neutral's spin on that Si, as measured, at 6 of 6 sites, and the measured negative U at 2 of 6 sites (with no value at 1). The mean of its two levels was 1.22 eV too low (27% of the gap). This is no independent check. "}], "members": [{"member": "0%: a dangling bond on Si, backed by three N, with GaN", "note": "At mid-gap HSE06 has the charge +1 when bare, and 0 with the passivant. At the valence edge and mid-gap the capped site is only metastable, as HSE06 puts it 4.92 and 1.71 eV over the bare defect and a separate proton. The energies given are the capped site's, and no form with the H as a proton beside the bare defect is counted.", "HSE06": 2.49, "HISS": 2.7, "r²SCAN": 2.78}, {"member": "25%: a dangling bond on Si, backed by three N, with Al₀.₂₅Ga₀.₇₅N", "note": "At mid-gap HSE06 has the charge +1 when bare, and 0 with the passivant. At the valence edge the capped site is only metastable, as HSE06 puts it 3.88 eV over the bare defect and a separate proton. The energies given are the capped site's, and no form with the H as a proton beside the bare defect is counted.", "HSE06": 2.57, "HISS": 2.75, "r²SCAN": 2.86}], "agreement": {"margin": 0.05, "all methods": {"on_each_member's_sign": {"agree": 2, "disagree": 0}, "on_each_pair's_order": {"agree": 0, "disagree": 0, "too_close_to_tell": 1}}, "HISS against HSE06": {"on_each_member's_sign": {"agree": 2, "disagree": 0}, "on_each_pair's_order": {"agree": 0, "disagree": 0, "too_close_to_tell": 1}, "mean_difference": 0.195, "mean_absolute_difference_as_percent_of_the_mean_size": 7.7, "mean_absolute_difference_in_changes_between_members_as_percent_of_their_mean_size": 37.5}, "r²SCAN against HSE06": {"on_each_member's_sign": {"agree": 2, "disagree": 0}, "on_each_pair's_order": {"agree": 1, "disagree": 0}, "mean_difference": 0.29, "mean_absolute_difference_as_percent_of_the_mean_size": 11.5, "mean_absolute_difference_in_changes_between_members_as_percent_of_their_mean_size": 0.0}}}, {"quantity": "the energy that passivation takes up, in eV, with atoms exchanged with their elements and the Fermi level at mid-gap in the material that each member names", "methods_and_checks": [{"for": ["0%: a dangling bond on Si, backed by three N, with GaN"], "about": "Plane-wave PAW DFT, with waves that fade out about a cutoff of 510 eV and end at 561, the one k-point (¼, ¼, ¼) and 0.01 eV of Gaussian smearing. The meta-GGA r²SCAN and the screened hybrid HSE06 each relaxed all the atoms, at a fixed lattice. The learned potential PET-MAD proposed the forms. Each defect is in its lowest held charge, and a group such as OH is whole unless a note says otherwise. A layer's band edges are calculated apart, in the same functional on a k-mesh, and lined up by the potential at its inner atoms. They are the bulk material's, and lack a thin layer's confinement, though a monolayer's are those of the lone sheet. A crystal's have r²SCAN's shift from spin–orbit coupling, which nothing else has, and a glass's lie in the tails of its bands. Against 10 measured activation energies of H₂'s reaction with dangling bonds and of the H's loss, with zero-point terms, HSE06 was 0.35 eV off on average (16% of their size). That missed our marks, but beat predicting no change between like cases. The others' mean misses were: HISS 0.36 eV (17%), r²SCAN 0.39 eV (18%). At the Si and Ge of a channel, its barriers counted from H₂ in the gas were on average 0.33 eV too low (21%), and its energies to free an H atom 0.48 eV too high (18%). Some of the measured barriers count from H₂ dissolved in the oxide, which could move that first error by 0.1 eV (6%) either way. Those are all in Si, SiGe, SiC or SiO₂, and no other material's, passivant's or step's energy was checked. r²SCAN's anharmonic X–H stretches were on average 2.6% from 12 measured ones, some of them on free surfaces. That failed our check, as it did no better between like cases than predicting no change. Against 10 measured levels of dangling bonds at Si and SiC under SiO₂, HSE06 was 0.58 eV off on average (28% of the gap). That failed our check, as it did no better between like cases than predicting no change. On Si its +1/0 levels were on average 0.31 eV too low (28%), and its 0/−1 levels 0.13 eV too high (12%). On SiC those of a C adatom over a second-layer C, which may not be the measured centre, were 2.01 eV too high (62%). On the hollow site, which was tried afterwards, its +1/0 level was 0.43 eV too low (13%), and its 0/−1 level 0.92 eV too high (28%). Against 46 measured levels of main-group defects in bulk crystals, placed in the middle of such stacks' channels, HSE06 gave a value for 43, and was 0.13 eV off on average (7% of the gap). That missed our marks, but beat predicting no change between like cases. Against 24 measured levels of transition metals placed likewise, HSE06 was 0.18 eV off on average (13% of the gap). That passed our check. Against 9 measured levels in insulators, which are less surely assigned, HSE06 gave a value for 7, and was 0.54 eV off on average (8% of the insulator's calculated gap), mostly too low. That missed our marks, but beat predicting no change between like cases. Against 36 measured valence offsets at insulators, HSE06 was 0.73 eV off on average (36% of their size), mostly too low. That missed our marks, but beat predicting no change between like cases. HSE06's isotropic hyperfine couplings were a median of 22% from 9 measured ones. That missed our marks, but beat predicting no change between like cases. For Si₃N₄ on the polar faces of GaN, the HSE06 barrier for holes from amorphous Si₃N₄ into GaN, at its (0001) face, is 0.10 eV (23%) over the median of 4 laboratories' measurements, which span 1.6 eV. For Si₃N₄ on the polar faces of GaN, the HSE06 barrier for holes from GaN into amorphous Si₃N₄, at its (000-1) face, is 0.51 eV (11% of the latter layer's calculated gap) under the median of 2 laboratories' measurements. At the nitride's K centre (a dangling bond on Si with three N behind it), HSE06 had the neutral's spin on that Si, as measured, at 6 of 6 sites, and the measured negative U at 2 of 6 sites (with no value at 1). The mean of its two levels was 1.22 eV too low (27% of the gap). This is no independent check. "}, {"for": ["25%: a dangling bond on Si, backed by three N, with Al₀.₂₅Ga₀.₇₅N"], "about": "Plane-wave PAW DFT, with waves that fade out about a cutoff of 510 eV and end at 561, the one k-point (¼, ¼, ¼) and 0.01 eV of Gaussian smearing. The meta-GGA r²SCAN and the screened hybrid HSE06 each relaxed all the atoms, at a fixed lattice. The learned potential PET-MAD proposed the forms. Each defect is in its lowest held charge, and a group such as OH is whole unless a note says otherwise. A layer's band edges are calculated apart, in the same functional on a k-mesh, and lined up by the potential at its inner atoms. They are the bulk material's, and lack a thin layer's confinement, though a monolayer's are those of the lone sheet. A crystal's have r²SCAN's shift from spin–orbit coupling, which nothing else has, and a glass's lie in the tails of its bands. Against 10 measured activation energies of H₂'s reaction with dangling bonds and of the H's loss, with zero-point terms, HSE06 was 0.35 eV off on average (16% of their size). That missed our marks, but beat predicting no change between like cases. The others' mean misses were: HISS 0.36 eV (17%), r²SCAN 0.39 eV (18%). At the Si and Ge of a channel, its barriers counted from H₂ in the gas were on average 0.33 eV too low (21%), and its energies to free an H atom 0.48 eV too high (18%). Some of the measured barriers count from H₂ dissolved in the oxide, which could move that first error by 0.1 eV (6%) either way. Those are all in Si, SiGe, SiC or SiO₂, and no other material's, passivant's or step's energy was checked. r²SCAN's anharmonic X–H stretches were on average 2.6% from 12 measured ones, some of them on free surfaces. That failed our check, as it did no better between like cases than predicting no change. Against 10 measured levels of dangling bonds at Si and SiC under SiO₂, HSE06 was 0.58 eV off on average (28% of the gap). That failed our check, as it did no better between like cases than predicting no change. On Si its +1/0 levels were on average 0.31 eV too low (28%), and its 0/−1 levels 0.13 eV too high (12%). On SiC those of a C adatom over a second-layer C, which may not be the measured centre, were 2.01 eV too high (62%). On the hollow site, which was tried afterwards, its +1/0 level was 0.43 eV too low (13%), and its 0/−1 level 0.92 eV too high (28%). Against 46 measured levels of main-group defects in bulk crystals, placed in the middle of such stacks' channels, HSE06 gave a value for 43, and was 0.13 eV off on average (7% of the gap). That missed our marks, but beat predicting no change between like cases. Against 24 measured levels of transition metals placed likewise, HSE06 was 0.18 eV off on average (13% of the gap). That passed our check. Against 9 measured levels in insulators, which are less surely assigned, HSE06 gave a value for 7, and was 0.54 eV off on average (8% of the insulator's calculated gap), mostly too low. That missed our marks, but beat predicting no change between like cases. Against 36 measured valence offsets at insulators, HSE06 was 0.73 eV off on average (36% of their size), mostly too low. That missed our marks, but beat predicting no change between like cases. HSE06's isotropic hyperfine couplings were a median of 22% from 9 measured ones. That missed our marks, but beat predicting no change between like cases. For Si₃N₄ on the polar faces of Al₀.₂₅Ga₀.₇₅N, the HSE06 barrier for holes from Al₀.₂₅Ga₀.₇₅N into amorphous Si₃N₄, at its (0001) face, is 0.83 eV (19% of the latter layer's calculated gap) under one laboratory's measurement. For Si₃N₄ on the polar faces of Al₀.₂₅Ga₀.₇₅N, the HSE06 barrier for electrons from Al₀.₂₅Ga₀.₇₅N into amorphous Si₃N₄, at its (0001) face, is 0.70 eV (94%) over one laboratory's measurement. At the nitride's K centre (a dangling bond on Si with three N behind it), HSE06 had the neutral's spin on that Si, as measured, at 6 of 6 sites, and the measured negative U at 2 of 6 sites (with no value at 1). The mean of its two levels was 1.22 eV too low (27% of the gap). This is no independent check. "}], "members": [{"member": "0%: a dangling bond on Si, backed by three N, with GaN", "note": "At mid-gap HSE06 has the charge +1 when bare, and 0 with the passivant. At the valence edge and mid-gap the capped site is only metastable, as HSE06 puts it 4.92 and 1.71 eV over the bare defect and a separate proton. The energies given are the capped site's, and no form with the H as a proton beside the bare defect is counted.", "HSE06": -0.23, "HISS": -0.44, "r²SCAN": -0.45}, {"member": "25%: a dangling bond on Si, backed by three N, with Al₀.₂₅Ga₀.₇₅N", "note": "At mid-gap HSE06 has the charge +1 when bare, and 0 with the passivant. At the valence edge the capped site is only metastable, as HSE06 puts it 3.88 eV over the bare defect and a separate proton. The energies given are the capped site's, and no form with the H as a proton beside the bare defect is counted.", "HSE06": -0.3, "HISS": -0.49, "r²SCAN": -0.53}], "agreement": {"margin": 0.05, "all methods": {"on_each_member's_sign": {"agree": 2, "disagree": 0}, "on_each_pair's_order": {"agree": 0, "disagree": 0, "too_close_to_tell": 1}}, "HISS against HSE06": {"on_each_member's_sign": {"agree": 2, "disagree": 0}, "on_each_pair's_order": {"agree": 0, "disagree": 0, "too_close_to_tell": 1}, "mean_difference": -0.2, "mean_absolute_difference_as_percent_of_the_mean_size": 75.5, "mean_absolute_difference_in_changes_between_members_as_percent_of_their_mean_size": 28.6}, "r²SCAN against HSE06": {"on_each_member's_sign": {"agree": 2, "disagree": 0}, "on_each_pair's_order": {"agree": 1, "disagree": 0}, "mean_difference": -0.225, "mean_absolute_difference_as_percent_of_the_mean_size": 84.9, "mean_absolute_difference_in_changes_between_members_as_percent_of_their_mean_size": 14.3}}}]}